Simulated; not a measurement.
{"formula": "In2S", "space_group": "P31m", "property": "Seebeck coefficient against doping and temperature", "of": {"carriers": "holes"}, "method": {"name": "Boltzmann equation at a constant relaxation time, on r²SCAN's bands with spin–orbit coupling and without rVV10", "program": "The DFT code and BoltzTraP2 26.3.1", "known_error": "In our tests on six undoped semimetals at 300 K, it had the wrong sign in four, and missed the measured coefficients by 9 to 177 μV/K. In later tests with the DFT code on ScAs and WSi₂, whose bands overlap by over 1 eV, it had the right signs, and missed their small coefficients by up to 7 μV/K. Our only test on a doped crystal whose bands overlap by over 0.1 eV in r²SCAN was Cu₃SbSe₄, which is really a semiconductor, and there it missed measured coefficients by up to 340 μV/K."}, "notes": ["BoltzTraP2 interpolated the bands from 739 k-points that symmetry leaves distinct, and misses further points near the edges by about 9 meV.", "Each mass is that of one parabolic band with as many holes and the same conductivity or Seebeck coefficient. Those are of the holes alone, and count the undoped crystal's own among them.", "The values without an axis are for grains of all orientations side by side.", "While one sign of carrier conducts, the coefficient depends on how the relaxation time changes with energy, and not on its length. The second set of values has scattering in proportion to the density of states, which in doped crystals missed measurements by more, nearly always falling short, and sometimes had the wrong sign. Among undoped semimetals it had the measured sign in CoSi, NbP, NbAs, TaAs and ScAs, but on r²SCAN's bands not in Fe₂VAl.", "Doping only moves the Fermi level in the static crystal's bands, which is crude at 10²¹ per cm³. Phonon drag and polarons are left out, and whether the crystal can be so doped or so heated isn't calculated."], "caution": "Some of these results are doubtful; see the notes after them.", "structure": {"cell": {"a": 6.62, "c": 5.867}, "sites": [["In", "3c", 0.2916, 0, 0], ["In", "3c", 0.6303, 0, 0.4122], ["S", "1a", 0, 0, 0.5993], ["S", "2b", "1/3", "2/3", 0.7488]], "relaxed_in": "r²SCAN+rVV10", "starting_structure": "a guess, made by putting other elements into another crystal's structure, and relaxing or resizing it with learned potentials"}, "values": {"net_doping_per_cm3": [1e+18, 1e+19, 1e+20, 1e+21], "seebeck_coefficient_microvolt_per_K": {"300 K": [53, 53, 54, 29], "600 K": [54, 55, 64, 57], "900 K": [44, 45, 56, 75]}, "seebeck_coefficient_with_scattering_by_density_of_states_microvolt_per_K": {"300 K": [27, 28, 35, 10], "600 K": [29, 30, 37, 24], "900 K": [29, 29, 33, 33]}, "seebeck_coefficient_by_axis_microvolt_per_K": {"a": {"300 K": [66, 65, 61, 26], "600 K": [74, 75, 78, 54], "900 K": [67, 68, 75, 73]}, "c": {"300 K": [9, 11, 25, 39], "600 K": [-5, -3, 17, 70], "900 K": [-16, -14, 2, 80]}}, "conductivity_over_relaxation_time_1e18_per_ohm_m_s": {"300 K": [35, 35, 41, 97], "600 K": [41, 42, 45, 95], "900 K": [52, 52, 55, 95]}, "conductivity_over_relaxation_time_by_axis_1e18_per_ohm_m_s": {"a": {"300 K": [40, 41, 49, 110], "600 K": [46, 47, 52, 110], "900 K": [56, 57, 60, 110]}, "c": {"300 K": [23, 23, 25, 61], "600 K": [32, 32, 32, 62], "900 K": [43, 43, 43, 65]}}, "undoped_seebeck_coefficient_microvolt_per_K": {"300 K": 53, "600 K": 54, "900 K": 44}, "undoped_seebeck_coefficient_with_scattering_by_density_of_states_microvolt_per_K": {"300 K": 27, "600 K": 29, "900 K": 29}, "undoped_seebeck_coefficient_by_axis_microvolt_per_K": {"a": {"300 K": 66, "600 K": 74, "900 K": 67}, "c": {"300 K": 9, "600 K": -5, "900 K": -16}}, "undoped_conductivity_over_relaxation_time_1e18_per_ohm_m_s": {"300 K": 35, "600 K": 41, "900 K": 52}, "undoped_conductivity_over_relaxation_time_by_axis_1e18_per_ohm_m_s": {"a": {"300 K": 40, "600 K": 46, "900 K": 56}, "c": {"300 K": 23, "600 K": 32, "900 K": 43}}, "undoped_carriers_of_each_sign_per_cm3": {"300 K": 1.6e+20, "600 K": 2.2e+20, "900 K": 3.1e+20}, "fermi_level_below_the_valence_band_top_eV": {"300 K": [0.09, 0.09, 0.11, 0.27], "600 K": [0.08, 0.09, 0.1, 0.26], "900 K": [0.08, 0.08, 0.1, 0.25]}, "conductivity_mass_in_electron_masses": {"300 K": [0.18, 0.18, 0.2, 0.3], "600 K": [0.22, 0.22, 0.23, 0.31], "900 K": [0.27, 0.27, 0.27, 0.33]}, "seebeck_mass_in_electron_masses": {"300 K": [1.2, 1.2, 1.2, 1.0], "600 K": [1.1, 1.1, 1.1, 1.1], "900 K": [1.1, 1.1, 1.1, 1.1]}, "highest_power_factor_over_relaxation_time_1e10_W_per_m_K2_s": {"300 K": 12, "600 K": 32, "900 K": 53}, "doping_at_that_power_factor_per_cm3": {"300 K": 2e+20, "600 K": 7e+20, "900 K": 1e+21}, "seebeck_coefficient_at_that_power_factor_microvolt_per_K": {"300 K": 51, "600 K": 63, "900 K": 75}, "overlap_of_these_bands_eV": 0.33}, "ground_state": {"method": "r²SCAN+rVV10", "program": "dft", "energy_above_hull_meV_per_atom": 79, "magnetic_order": "none"}, "notes_on_the_results": {"notes": ["The undoped crystal's own electrons and holes change the coefficient by 10 μV/K or more up to 10²⁰ per cm³ at 300 K, up to 10²⁰ at 600 K and up to 10²¹ at 900 K, and the second set's often at heavier doping and lower temperature too. Those values hang on the overlap, and on giving electrons and holes the same relaxation time. r²SCAN can close a real gap. HSE06 gives these bands no gap.", "The bands have an overlap of 0.33 eV, against an overlap of 0.32 eV without spin–orbit coupling. A narrow gap or an overlap can change much with the method, and these results with it.", "Within 0.3 eV of their top, the valence bands have maxima at a point near k = (0.53, −0.25, 0.27) (6 valleys, in one spin–orbit branch), at a point near k = (0.53, −0.26, 0.28) (6 valleys, in one spin–orbit branch, 0.02 eV lower), at a point near k = (0.57, −0.14, 0.17) (6 valleys, 0.04 eV lower) and at a point near k = (0.17, 0.17, 0.13) (6 valleys, 0.27 eV lower). Here k is in the reciprocal axes of the conventional cell. Valleys with a barrier of under 15 meV between them count as one. Where the coupling parts the spins, a valley that is named for a point may lie beside it.", "If the real crystal has a gap, even HSE06 may leave it too narrow or closed, since the structure was relaxed without one, which can move the bonds that set it.", "The undoped values hang on the overlap, and the coefficient above all on the assumption that electrons and holes have the same relaxation time.", "The highest power factor is sought among the dopings of 10¹⁷ to 10²¹ per cm³ that give the coefficient the carriers' own sign, and leave the Fermi level within 0.5 eV of the overlap. At 900 K it is still rising at one of those limits. At 300, 600 and 900 K its coefficient is under 100 μV/K in size, so the carriers' own conduction of heat would leave a poor thermoelectric.", "The remaining notes are on the crystal's structure and ground state.", "The crystal's relaxation began in space group P3 with 9 atoms in the primitive cell, and ended within 0.03 Å of the higher symmetry of space group P31m."]}, "run_times": {"this_property": ["r²SCAN single point (9 atoms, 4×4×4 k-mesh): 6 s on 4 vCPUs (AMD EPYC).", "r²SCAN single point (9 atoms, 486 k-points): 9 s on 16 vCPUs (AMD EPYC).", "r²SCAN single point with band energies, 3 runs (9 atoms, 243 k-points): from 9 s (bands at 79 k-points) to 30 s (bands at 710 k-points) on 16 vCPUs (AMD EPYC), summing to 57 s.", "r²SCAN single point with band energies (9 atoms, 243 k-points, bands at 38 k-points): 13 s on 4 vCPUs (AMD EPYC).", "r²SCAN+SOC single point with band energies, 4 runs (9 atoms, 300 k-points): from 29 s (bands at 36 k-points) to 68 s (bands at 216 k-points) on 16 vCPUs (AMD EPYC), summing to 3.6 min.", "BoltzTraP2, band interpolation and Boltzmann transport (9 atoms, 16 bands, 739 irreducible k-points): 30 s on 4 vCPUs (AMD EPYC).", "BoltzTraP2, band interpolation and search for valleys (9 atoms, 16 bands, 739 irreducible k-points): 22 s on 4 vCPUs (AMD EPYC).", "Together these used 80 vCPU-minutes."]}}